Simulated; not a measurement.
{"material": "P6₃mc MoN(11-20) on I4/mmm TiAl₃(112)", "family": "joints between two conductors", "design": {"substrate": "TiAl3", "film": "MoN", "fit": 1}, "method": "One abrupt interface between two stoichiometric slabs in vacuum, at 0 K, with the film strained to the substrate. Indices are on the axes of each space group's standard setting. Each crystal was relaxed beforehand in r²SCAN+rVV10 in VASP. The learned potential PET-MAD ranked its faces and endings, and with D3 chose the arrangement, and but for magnetic metals and some other magnets set the film's thinning and inner displacements and each slab's far face, which DFT holds as they are. r²SCAN+rVV10 in our DFT code (PAW, 480 eV, dipole correction) relaxed up to 6 Å on each side of the interface, and the same atoms of each slab alone, for up to three pairs of endings. The values are those of the pair with the highest work of separation less the cost of its two cuts, which is the potential's less what the bare slabs gain in DFT.", "check_against_measurements": {"summary": "The works were compared with published values for 30 pairs. The 6 pairs of solid elements, whose values rest on estimated surface energies, were 0.27 J/m² off (root mean square), but the 24 of a metal on a carbide, nitride or boride, mostly measured as liquid drops and then raised by 28% (the median by which the solid metals' calculated surface energies exceed their liquids' measured surface tensions), were 1.3 J/m² too high on average, and their differences hardly beat predicting none (1.15 against 1.26 J/m²). The work functions of 41 faces, nearly all of elements, were 0.31 eV off, and 0.11 eV too low on average. Works between other compounds, and the distance, are unchecked. About a fifth of the library was added after this comparison: most of its magnets, ordered alloys and semimetals, every crystal of over 24 atoms, and those with Pr, Nd or a noble gas.", "properties": {"work of separation": {"bar": "missed, with an error in a change of 1.18 J/m², against a bar of 0.45 and 1.44 for predicting no change", "least_change_taken_as_resolved": "1.45 J/m²"}, "contact potential": {"bar": "missed, with an error in a change of 0.41 eV, against a bar of 0.30 and 0.82 for predicting no change", "least_change_taken_as_resolved": "0.45 eV"}}}, "warnings": ["Nothing tests how far the two crystals would react in time, or whether this interface could be grown. Other faces, endings or oxygen contents can give very different values."], "substrate": {"formula": "TiAl3", "space_group": "I4/mmm", "lattice_lengths_A": [3.816, 3.816, 8.548], "face": "(112)", "cells_in_the_ending": 1, "outer_planes_before_relaxing": "TiAl₃, TiAl₃ at 2.3 Å", "on_the_relaxed_bare_face": "each element's outermost atom lies at a depth of 0.0 Å for Al and 0.2 Å for Ti", "bare_work_function_eV": 4.22}, "film": {"formula": "MoN", "space_group": "P6_3mc", "lattice_lengths_A": [5.733, 5.733, 5.637], "face": "(11-20)", "cells_in_the_ending": 1, "outer_planes_before_relaxing": "Mo₄N₄, Mo₄N₄ at 1.5 Å, Mo₄N₄ at 3.0 Å", "on_the_relaxed_bare_face": "each element's outermost atom lies at a depth of 0.0 Å for N and 0.1 Å for Mo", "note": "The lattice lengths are the unstrained crystal's, and the bare levels the strained film's.", "bare_work_function_eV": 4.21}, "fit": "1 cell of MoN(11-20) on 2 of TiAl₃(112), with [0001] along [1-10], in 54.5 Å² and 128 atoms; the film is strained by +1.8% and −4.3% in the plane and +2.0% along its normal", "values": {"work_of_separation_J_per_m2": 3.77, "shortest_distance_across_A": 2.03, "contact_potential_eV": -0.01}, "standard_errors": {"work_of_separation_J_per_m2": 0.02}, "definitions": {"work_of_separation_J_per_m2": "The energy to part the interface into two relaxed slabs, with the film still strained.", "shortest_distance_across_A": "The shortest distance between an atom of the substrate and one of the film.", "contact_potential_eV": "The film's work function less the substrate's, on the bare faces that join.", "standard_errors": "Rough allowances for tied endings, a field in a slab, charge in r²SCAN's bands or a semimetal's gap on the k-mesh. They aren't statistical, and leave out the method's own error."}, "search": ["the learned potential PET-MAD, with D3's dispersion, relaxed 48 placings of 3 pairs of endings, and has a work of separation of 3.92 J/m² for this one", "TiAl₃ ends, before relaxing and in one cell of its face, in TiAl₃, TiAl₃ at 2.3 Å", "MoN ends, before relaxing and in one cell of its face, in Mo₄N₄, Mo₄N₄ at 1.5 Å, Mo₄N₄ at 3.0 Å"], "other_endings": ["in the same DFT with MoN ending in Mo₄N₄, Mo₄N₄ at 1.4 Å, Mo₄N₄ at 2.9 Å, which ranks 0.07 J/m² behind: contact potential +0.00 eV and work of separation 3.73 J/m², with a bare work function of 4.22 eV for MoN and N–Al nearest across (its joined cell's furthest atom, of Al, moved 0.53 Å)", "in the same DFT with MoN ending in Mo₂N₂, Mo₄N₄ at 1.5 Å, Mo₄N₄ at 3.0 Å (the cut goes through a plane of Mo₄N₄, and leaves it partly filled, with Mo₂N₂), which ranks 1.09 J/m² behind: contact potential +0.20 eV and work of separation 2.87 J/m², with a bare work function of 4.42 eV for MoN and N–Al nearest across (its joined cell's furthest atom, of Al, moved 1.35 Å; less sure, for a rearranged joined cell)", "another pair of endings ties with the first, in this ranking or in the potential's alone, so its values could have come first"], "bonding": "shortest distance across 2.03 Å (N–Al, the film's atom first); contacts within 1.17 times their covalent radii and 0.7 Å of both atoms' shortest: N–Al 7.3 per nm² at 2.03–2.08 Å, N–Ti 7.3 per nm² at 2.12–2.16 Å, Mo–Al 14.7 per nm² at 2.56–2.71 Å", "structure": {"cell_A": [[0.0, 5.396, 0.0], [-10.109, 0.0, 0.0], [0.0, 0.0, 40.32]], "symbols": "Ti Al Al Al Ti Al Al Al Ti Al Al Al Ti Al Al Al Ti Al Al Al Ti Al Al Al Ti Al Al Al Ti Al Al Al Ti Al Al Al Ti Al Al Al Ti Al Al Al Ti Al Al Al Mo Mo Mo Mo N N N N Mo Mo N N N N Mo Mo Mo Mo Mo Mo N N N N Mo Mo N N N N Mo Mo Mo Mo Mo Mo N N N N Mo Mo N N N N Mo Mo Mo Mo Mo Mo N N N N Mo Mo N N N N Mo Mo Mo Mo Mo Mo N N N N Mo Mo N N N N Mo Mo", "substrate_atoms": 48, "positions_from_the_learned_potential_A": [[-2.14, 2.7, 7.06], [-2.33, 0.0, 6.95], [-4.74, 1.39, 7.01], [-4.74, 4.01, 7.01], [-0.73, 0.0, 9.25], [-0.69, 2.7, 9.31], [-3.24, 4.05, 9.28], [-3.25, 1.35, 9.28], [-4.32, 2.7, 11.56], [-4.32, 5.4, 11.56], [-1.79, 1.35, 11.56], [-1.79, 4.05, 11.56], [-2.88, 0.0, 13.84], [-2.88, 2.7, 13.84], [-0.35, 4.05, 13.84], [-0.35, 1.35, 13.84], [-1.4, 2.69, 16.14], [-1.37, 0.01, 16.08], [-4.0, 1.35, 16.05], [-3.97, 4.03, 16.13], [-5.11, 0.11, 18.73], [-5.14, 2.77, 18.84], [-2.41, 4.06, 18.19], [-2.66, 1.4, 18.18], [-7.2, 2.7, 7.06], [-7.39, 0.0, 6.95], [-9.79, 1.39, 7.01], [-9.79, 4.01, 7.01], [-5.78, 0.0, 9.25], [-5.75, 2.7, 9.31], [-8.3, 4.05, 9.28], [-8.3, 1.35, 9.28], [-9.38, 2.7, 11.56], [-9.38, 5.4, 11.56], [-6.85, 1.35, 11.56], [-6.85, 4.05, 11.56], [-7.93, 0.0, 13.84], [-7.93, 2.7, 13.84], [-5.41, 4.05, 13.84], [-5.41, 1.35, 13.84], [-6.46, 2.69, 16.15], [-6.43, 0.01, 16.08], [-9.05, 1.34, 16.04], [-9.02, 4.03, 16.14], [-0.06, 0.07, 18.72], [-0.08, 2.74, 18.87], [-7.46, 4.07, 18.2], [-7.73, 1.4, 18.18], [-5.24, 0.04, 33.14], [-5.13, 2.74, 33.14], [-0.13, 2.7, 33.12], [-0.11, 5.39, 33.12], [-1.67, 4.0, 33.35], [-8.7, 1.3, 33.35], [-6.73, 4.1, 33.37], [-3.64, 1.41, 33.37], [-2.65, 0.03, 32.3], [-7.72, 2.73, 32.28], [-6.07, 1.44, 31.88], [-4.3, 4.14, 31.89], [-1.04, 1.34, 31.88], [-9.34, 4.04, 31.87], [-7.68, 0.02, 31.85], [-2.69, 2.71, 31.84], [-0.11, 0.03, 30.44], [-0.21, 2.73, 30.46], [-5.04, 2.72, 30.46], [-5.31, 0.02, 30.46], [-6.87, 3.91, 30.51], [-3.48, 1.21, 30.51], [-1.84, 4.16, 30.52], [-8.55, 1.46, 30.51], [-7.65, 0.02, 29.18], [-2.7, 2.72, 29.18], [-0.95, 1.42, 29.0], [-9.4, 4.1, 29.02], [-6.03, 1.42, 29.04], [-4.35, 4.11, 29.0], [-2.56, 0.01, 28.9], [-7.76, 2.71, 28.9], [-5.28, 0.05, 27.56], [-5.27, 2.74, 27.56], [-10.04, 2.72, 27.56], [-0.26, 0.01, 27.56], [-1.78, 3.89, 27.56], [-8.52, 1.19, 27.56], [-6.92, 4.13, 27.56], [-3.53, 1.41, 27.56], [-2.54, 0.01, 26.23], [-7.76, 2.71, 26.23], [-6.02, 1.44, 26.07], [-4.34, 4.12, 26.13], [-0.96, 1.44, 26.13], [-9.39, 4.12, 26.07], [-7.59, 0.01, 25.96], [-2.71, 2.71, 25.96], [-0.25, 0.04, 24.67], [-0.03, 2.73, 24.6], [-5.0, 2.72, 24.64], [-5.32, 0.02, 24.67], [-6.83, 3.89, 24.66], [-3.48, 1.19, 24.66], [-1.79, 4.04, 24.66], [-8.56, 1.34, 24.67], [-7.56, 5.39, 23.29], [-2.76, 2.69, 23.3], [-0.96, 1.43, 23.18], [-9.38, 4.19, 23.21], [-6.02, 1.45, 23.19], [-4.31, 4.18, 23.2], [-2.49, 5.38, 23.16], [-7.84, 2.69, 23.18], [-5.29, 0.03, 21.67], [-5.05, 2.74, 21.77], [-10.09, 2.72, 21.79], [-0.26, 0.02, 21.67], [-1.78, 3.92, 21.77], [-8.58, 1.22, 21.81], [-6.84, 3.99, 21.79], [-3.52, 1.27, 21.82], [-2.56, 0.0, 20.41], [-7.83, 2.7, 20.47], [-5.95, 1.44, 20.22], [-4.43, 4.08, 20.2], [-0.9, 1.43, 20.22], [-9.47, 4.07, 20.22], [-7.59, 0.01, 20.38], [-2.83, 2.7, 20.42]], "relaxed_positions_A": [[-2.14, 2.7, 7.06], [-2.33, 0.0, 6.95], [-4.74, 1.39, 7.01], [-4.74, 4.01, 7.01], [-0.73, 0.0, 9.25], [-0.69, 2.7, 9.31], [-3.24, 4.05, 9.28], [-3.25, 1.35, 9.28], [-4.32, 2.7, 11.56], [-4.32, 5.4, 11.56], [-1.79, 1.35, 11.56], [-1.79, 4.05, 11.56], [-2.88, 0.0, 13.84], [-2.88, 2.7, 13.84], [-0.35, 4.05, 13.84], [-0.35, 1.35, 13.84], [-1.4, 2.7, 16.17], [-1.34, 0.01, 16.12], [-3.97, 1.37, 16.04], [-3.93, 4.04, 16.13], [-5.11, 0.1, 18.83], [-5.17, 2.77, 18.91], [-2.4, 4.06, 18.24], [-2.66, 1.41, 18.22], [-7.2, 2.7, 7.06], [-7.39, 0.0, 6.95], [-9.79, 1.39, 7.01], [-9.79, 4.01, 7.01], [-5.78, 0.0, 9.25], [-5.75, 2.7, 9.31], [-8.3, 4.05, 9.28], [-8.3, 1.35, 9.28], [-9.38, 2.7, 11.56], [-9.38, 5.4, 11.56], [-6.85, 1.35, 11.56], [-6.85, 4.05, 11.56], [-7.93, 0.0, 13.84], [-7.93, 2.7, 13.84], [-5.41, 4.05, 13.84], [-5.41, 1.35, 13.84], [-6.45, 2.7, 16.17], [-6.39, 0.01, 16.11], [-9.03, 1.36, 16.03], [-8.99, 4.03, 16.13], [-0.04, 0.1, 18.82], [-0.08, 2.76, 18.91], [-7.46, 4.06, 18.23], [-7.73, 1.4, 18.2], [-5.3, 0.01, 33.21], [-5.18, 2.71, 33.21], [-0.19, 2.67, 33.18], [-0.16, 5.36, 33.18], [-1.72, 3.97, 33.42], [-8.75, 1.26, 33.42], [-6.78, 4.07, 33.43], [-3.69, 1.38, 33.43], [-2.7, -0.01, 32.36], [-7.77, 2.69, 32.34], [-6.12, 1.41, 31.95], [-4.35, 4.11, 31.96], [-1.09, 1.31, 31.95], [-9.39, 4.01, 31.93], [-7.73, -0.01, 31.91], [-2.74, 2.68, 31.9], [-0.16, -0.0, 30.51], [-0.26, 2.7, 30.53], [-5.09, 2.69, 30.53], [-5.36, -0.02, 30.53], [-6.92, 3.88, 30.58], [-3.53, 1.18, 30.57], [-1.89, 4.12, 30.59], [-8.6, 1.42, 30.57], [-7.7, -0.01, 29.25], [-2.75, 2.68, 29.24], [-1.0, 1.39, 29.06], [-9.45, 4.07, 29.09], [-6.08, 1.38, 29.11], [-4.4, 4.08, 29.06], [-2.61, -0.02, 28.96], [-7.81, 2.68, 28.96], [-5.33, 0.01, 27.63], [-5.32, 2.71, 27.63], [-10.09, 2.69, 27.63], [-0.31, -0.02, 27.62], [-1.83, 3.86, 27.63], [-8.57, 1.16, 27.63], [-6.97, 4.1, 27.63], [-3.58, 1.37, 27.63], [-2.59, -0.02, 26.3], [-7.81, 2.68, 26.3], [-6.07, 1.4, 26.14], [-4.39, 4.09, 26.2], [-1.01, 1.41, 26.19], [-9.44, 4.09, 26.13], [-7.64, -0.02, 26.03], [-2.76, 2.68, 26.03], [-0.29, -0.01, 24.78], [-0.1, 2.68, 24.69], [-5.05, 2.69, 24.7], [-5.36, -0.01, 24.73], [-6.89, 3.88, 24.72], [-3.53, 1.18, 24.72], [-1.85, 4.03, 24.75], [-8.62, 1.31, 24.75], [-7.63, 5.37, 23.37], [-2.79, 2.67, 23.37], [-1.01, 1.39, 23.26], [-9.45, 4.15, 23.29], [-6.09, 1.42, 23.27], [-4.35, 4.14, 23.27], [-2.53, 5.37, 23.21], [-7.9, 2.67, 23.24], [-5.37, 0.0, 21.79], [-5.09, 2.7, 21.9], [-10.13, 2.7, 21.9], [-0.31, -0.01, 21.74], [-1.84, 3.89, 21.83], [-8.61, 1.19, 21.86], [-6.91, 3.95, 21.84], [-3.57, 1.23, 21.88], [-2.55, -0.01, 20.46], [-7.93, 2.67, 20.5], [-5.97, 1.43, 20.29], [-4.47, 4.09, 20.29], [-0.92, 1.43, 20.27], [-9.5, 4.08, 20.28], [-7.57, -0.01, 20.42], [-2.92, 2.69, 20.48]], "largest_force_eV_per_A": 0.038}, "run_times": ["structure search with the learned potential PET-MAD and D3 (128 atoms): 333 s on 16 vCPUs (AMD EPYC).", "r²SCAN+rVV10 relaxation of a slab in our DFT code, 7 runs (48 to 128 atoms): 70 to 693 s each on 16 vCPUs (Intel Xeon).", "r²SCAN+rVV10 single point of a slab in our DFT code, 7 runs (48 to 128 atoms): 43 to 508 s each on 16 vCPUs (Intel Xeon)."]}